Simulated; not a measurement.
{"formula": "KBeCrS3", "space_group": "Cmcm", "property": "band gap", "method": {"name": "HSE06, without phonons or spin–orbit coupling", "program": "dft", "known_error": "In our tests on 44 magnetic insulators of 3d metals, HSE06 missed the measured gap, mostly an edge of absorption, by 0.7 eV on average, and was usually too wide."}, "notes": ["HSE06 can open a false gap in a magnetic chalcogenide, pnictide or intermetallic compound of V, Cr, Fe, Co or Ni that is really a metal, or make a real gap far too wide: in one of our tests three times the measured one.", "Coordinates of k are in the reciprocal axes of the conventional cell.", "The remaining notes are on the crystal's structure and ground state.", "r²SCAN can choose the wrong magnetic order, or give one to a crystal that really has none."], "structure": {"cell": {"a": 3.561, "b": 14.018, "c": 9.373}, "sites": [["K", "4c", 0, 0.2574, 0.25], ["Be", "4c", 0, 0.5347, 0.25], ["Cr", "4a", 0, 0, 0], ["S", "4c", 0, 0.9455, 0.25], ["S", "8f", 0, 0.3894, 0.5602]], "relaxed_in": "r²SCAN", "starting_structure": "a calculated one from the Open Quantum Materials Database"}, "values": {"band_gap_eV": 2.35, "gap_type": "indirect", "valence_top_at": "Γ", "conduction_bottom_at": "zone-boundary point k = (0.5, 0.5, 0)", "least_direct_gap_eV": 2.42, "least_direct_gap_at": "Γ"}, "ground_state": {"method": "r²SCAN", "program": "dft", "energy_above_hull_meV_per_atom": 0, "band_gap_eV": 1.64, "magnetic_order": "antiferromagnetic"}, "run_times": {"this_property": ["HSE06 single point with band energies (12 atoms, 48 k-points, bands at 4 k-points, spin-polarised): 32 s on 16 vCPUs (AMD EPYC)."]}}